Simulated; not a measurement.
{"formula": "NdTbCu2O2Se2", "space_group": "P4mm", "property": "refractive index and optical absorption", "method": {"name": "r²SCAN by independent particles, moved to HSE06's gap, without excitons, local fields, phonons or spin–orbit coupling", "program": "our DFT code", "known_error": "We have no test with 4f electrons held in the core, and in our tests on 54 other crystals with direct gaps over 1.2 eV, it missed the refractive index measured below the gap by 3% on average."}, "notes": ["The 4f electrons of Nd and Tb are held in the core, so every transition from or to them is missing, and the real crystal can absorb light below these onsets.", "The onsets share the error of HSE06's gap. In our tests on 80 compounds of Cu or Ag, HSE06 missed the measured gap by 0.35 eV on average, and was usually too narrow.", "The remaining notes are on the crystal's structure and ground state.", "Nd and Tb are calculated as trivalent, with their 4f electrons held in the core, so those moments and levels are left out. Their PAW files are pslibrary's, regenerated with an added f projector that was set by agreement with VASP.", "r²SCAN binds monovalent Cu in oxides too weakly against divalent Cu and the metal, by about 0.1 eV for each Cu atom in our test against measurement. So it makes Cu₂O unstable against CuO and Cu, though the real one is stable. Tb's filled 4f level can really lie above the anions' bands, and narrow the gap greatly.", "r²SCAN puts Cu's and Ag's filled d levels too high, so such a compound's gap is typically 0.6 to 1.1 eV too narrow, and can close."], "values": {"refractive_index_at_long_wavelengths": 2.59, "electronic_permittivity": 6.7, "refractive_index_at_589_nm": 2.77, "refractive_index_at_589_nm_by_polarisation": {"across c": 2.82, "along c": 2.67}, "birefringence_at_long_wavelengths": 0.097, "birefringence_at_589_nm": 0.15, "abbe_number": null, "onset_of_direct_absorption_at_1_per_μm_eV": 2.48, "onset_above_band_gap_eV": 0.06, "onset_of_direct_absorption_at_10_per_μm_eV": 3.45, "direct_absorption_at_589_nm_per_μm": 0, "efficiency_of_an_ideal_solar_cell_0.5_μm_thick_by_direct_absorption_percent": 12.1}, "structure": {"cell": {"a": 3.939, "c": 8.757}, "sites": [["Nd", "1a", 0, 0, 0], ["Tb", "1b", 0.5, 0.5, 0.2669], ["Cu", "2c", 0.5, 0, 0.6331], ["O", "2c", 0.5, 0, 0.1427], ["Se", "1a", 0, 0, 0.4589], ["Se", "1b", 0.5, 0.5, 0.8115]], "relaxed_in": "r²SCAN", "starting_structure": "a calculated one from the Open Quantum Materials Database"}, "ground_state": {"method": "r²SCAN", "program": "our DFT code", "energy_above_hull_meV_per_atom": 7, "magnetic_order_without_4f_moments": "none"}, "notes_on_the_results": {"notes": ["Every transition is moved up by 0.67 eV, which makes the least direct gap 2.42 eV, as in HSE06. That is also its band gap.", "The transition across r²SCAN's least direct gap, at Γ, is allowed: its Kane energy 2|p|²/m is 2.31 eV, as a mean over polarisations (3.5 across c and 0.00 along c). That is summed over the 2 transitions within about 0.03 eV of the lowest.", "Some polarisation reaches 1 per μm at 2.45 eV, and at 3.07 eV all of them do, a spread of 0.62 eV. By axis, it is first reached at 2.45 eV across c and 3.07 eV along c.", "Up to 9 eV, the mean ε₂, smoothed by 0.1 eV, has peaks of 7.9 at 4.6 eV, 7.0 at 5.8 eV and 11 at 7.0 eV.", "The mean index rises by 0.1953 from 656 to 486 nm, for an Abbe number of 9.1, which doesn't count, since the crystal absorbs at or near those wavelengths.", "Sunlight (AM1.5G) offers 7.2 mA/cm² above the band gap of 2.42 eV, of which a film 500 nm thick on a mirror, with no reflection at its front, absorbs 6.2. With only the radiative loss of a perfect absorber with that gap, a film's efficiency would be 12.1%."]}, "run_times": {"this_property": ["Our DFT code, HSE06 single point with band energies (8 atoms, 64 k-points, bands at 1 k-point): 55 s on 16 vCPUs (Intel Xeon).", "Our DFT code, r²SCAN single point with independent-particle optics (8 atoms, 128 k-points, 90 bands, k·p interpolation between the k-points): 44 s on 4 vCPUs (Intel Xeon).", "Our DFT code, r²SCAN single point with independent-particle optics (8 atoms, 128 k-points, 1 k-point for the optics, 23 empty bands): 29 s on 4 vCPUs (Intel Xeon).", "Together these used 20 vCPU-minutes."]}}